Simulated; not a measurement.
{"formula": "RbK2Br3", "space_group": "Immm", "property": "effective masses", "method": {"name": "r²SCAN+rVV10 without spin–orbit coupling or phonons, as the bare bands' conductivity masses, averaged over each edge's carriers at 300 K", "program": "The DFT code and BoltzTraP2 26.3.1", "known_error": "We have no test on bands as narrow as its holes', whose masses depend strongly on the functional, and whose real carriers often hop as small polarons, while in our tests the electrons' masses of 12 semiconductors were 8% off HSE06's."}, "notes": ["A carrier's mass is the harmonic mean over directions.", "The distance to the next band is the least at one k-point, among the states within 0.1 eV of the edge.", "The remaining notes are on the crystal's structure and ground state.", "The gap of a halide in r²SCAN+rVV10 is typically 25 to 35% too narrow, by our tests."], "structure": {"cell": {"a": 4.69, "b": 6.66, "c": 14.105}, "sites": [["Rb", "2a", 0, 0, 0], ["K", "4i", 0, 0, 0.3344], ["Br", "2d", 0.5, 0, 0.5], ["Br", "4j", 0.5, 0, 0.174]], "relaxed_in": "r²SCAN+rVV10", "starting_structure": "a calculated one from the Alexandria database"}, "values": {"electron_mass_mₑ": 0.39, "electron_density_of_states_mass_mₑ": 0.38, "effective_density_of_conduction_states_at_300_K_per_cm3": 5.9e+18, "conduction_bottom_at": "Γ", "distance_to_the_next_conduction_band_eV": 1.93, "hole_mass_mₑ": 3.1, "hole_masses_by_direction_mₑ": {"along a": 3.1, "along c": 3.1, "along b": 3.1}, "hole_density_of_states_mass_mₑ": 5.2, "effective_density_of_valence_states_at_300_K_per_cm3": 3e+20, "valence_top_at": "Γ", "distance_to_the_next_valence_band_eV": 0.0}, "ground_state": {"method": "r²SCAN+rVV10", "program": "dft", "energy_above_hull_meV_per_atom": 5, "magnetic_order": "none"}, "run_times": {"this_property": ["r²SCAN+rVV10 single point with band energies, 2 runs (6 atoms, 48 k-points): 6 s (bands at 31 k-points) and 7 s (bands at 50 k-points) on 4 vCPUs (Intel Xeon).", "r²SCAN+rVV10 single point with band energies, 4 runs (6 atoms, 48 k-points): from 7 s (bands at 163 k-points) to 12 s (bands at 320 k-points) on 16 vCPUs (Intel Xeon), summing to 39 s.", "BoltzTraP2, band interpolation and Boltzmann transport (6 atoms, 8 bands, 430 irreducible k-points): 18 s on 4 vCPUs (AMD EPYC).", "Together these used 12 vCPU-minutes."]}}